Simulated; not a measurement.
{"film": "Ir", "face": "Ir(111)", "precursor": "Ir(CH2CHCH2)3", "co_reactants": ["O2", "NH3"], "about": "A calculated cycle of thermal atomic layer deposition (ALD), in growth on one face of the film itself, so it says nothing of nucleation on another material. Its values are calculated, and use a measurement only where they say so. The precursor and the process may never have been tried, and volatility wasn't calculated. * marks an adsorbed species, (g) a gas and (s) a solid. Formulas show which atoms are joined, and no multiple bonds.", "caveat": "In rev-vdW-DF2's tests of this slab with Cl, CO and an adatom, a finer k-mesh than the energies' moved an energy of adsorption by up to 0.02 eV (1.0%), a wider cell (where the site was the same) by 0.05 eV (2.3%), and more held layers by 0.06 eV (2.9%), where the percentages are of those energies' mean size.", "series": ["Thermal ALD on Ir(111) with O2 and then NH3, in which the metal's precursor changes", "Thermal ALD on Ir(111) from Ir(CH2CHCH2)3, in which the co-reactant changes", "Thermal ALD from Ir(CH2CHCH2)3 and O2 and then NH3, in which the film or its face changes"], "conditions": "Ir(CH2CHCH2)3 at 10 Pa for 2 s, then O2 at 100 Pa for 10 s, then NH3 at 100 Pa for 10 s, each followed by 5 s in vacuum.", "method": {"slab": "The slab was cut from the crystal at rev-vdW-DF2's lattice (a = 3.859 Å), and is 11.1 Å thick, with its lowest 67% of atoms held.", "dft": "Plane-wave PAW DFT in our DFT code. Each adsorbed fragment and each step was calculated alone on a slab about 11 to 14 Å wide. Learned potentials proposed poses and paths, and rev-vdW-DF2 gave the structures and the adsorbates' harmonic vibrations. r²SCAN+rVV10, optB88-vdW and RPBE are single points on those. optB88-vdW is close kin to rev-vdW-DF2, so their agreement shows little. RPBE has no dispersion, and can leave a molecule unbound on those structures, which acts as a false barrier to its landing, so its kinetics means little for bulky precursors.", "network": "The steps were listed by rule: the loss of each ligand, the scissions of small fragments, chosen transfers of H and of ligands, and the ways to volatile products. A step outside that list may be faster. A metal complex or silane that any of our cycles doses is taken only in the pose in which it lands, even where a step makes it on the face. Some have a form that is lower by 0.2 to about 2 eV, so such a step can be far too slow. A larger ligand breaks down only by the one or two routes that a rough search with the learned potential PET-MAD found easiest, and takes H in one order. That choice matters: for one Ru precursor, adding other cycles' carbon fragments cut the growth 7 to 600 times, and the precursor's own deposition thousands of times.", "rates": "Harmonic transition-state theory, on the adsorbates' own modes less a saddle's lowest, with those under 50 cm⁻¹ raised to that, and ideal gases with their full entropy. There's no tunnelling, and equivalent paths count once. Diffusion and a molecule's landing in its adsorbed state are assumed to have no barrier. An atom joins or leaves a solid, with no barrier, as a bare adatom. On a flat face a lone one usually lies well above the solid, so the last ligand may leave more easily at a real step or island. A metal atom can also do so with one of the face's O, as at a kink, and in a further run with one halogen. Either can give etching, which may or may not be real. Where DFT's layers of a compound film's own elements, or of Al or Zn, gather into islands, atoms also pass straight between those and the solids, which can speed etching as well as growth, though a step's values are a lone adatom's. Other atoms first have to leave theirs.", "simulation": "Our own mean-field rate equations, with 15 sites a nm² and nothing fitted to measurements, ran from the clean face for up to 100 cycles. Residues can go on building up for thousands, so even a growth that isn't marked as still changing may later fall, or stop. By-products never return, one with a metal, Si or B but no C or H leaves no faster than its vapour pressure in that functional allows (where it isn't also a reactant, and the calculated solids and 100 Pa of O2 can make it up; RPBE's is often many powers of ten above the others', and can give false etching), and the face keeps its structure. In a cycle, residues stay on top and block the face, and a solid that their chemical potentials favour is only noted. The precursor was also run by itself, on the steps that all its cycles on this face share, and once more with its metal's carbides, nitrides, oxides and phosphides free to grow and one atomic layer of the film within reach. Any carbon of its own can also become graphite, with no barrier, in a third such run, and in no other. In those three its own O, and its N except on a nitride, are crowded as its other fragments are. No other solid has a surface of its own, so the model can miss the growth of an oxide that ends a real window. The cycles ended sooner only where they repeated exactly, or were very slow to integrate. Any others are marked as still changing if their deposit varied by over 5% plus 0.005 atoms a nm² in the last 30, unless they swing. A swing's mean can depend on the time steps. Bare foreign adatoms that are under 1e-20 a site name no solid, unless the face also holds islands of them, or bare carbon chains.", "crowding": "A fragment's binding weakens as in DFT's layers of it, or of one with the same two or more atoms other than H, and steeply beyond the densest, which a small cell can make too sharp for a large ligand. Any other, and NH3, is raised by the layer's spreading pressure times its van der Waals footprint, and if it's volatile by at most its binding. Any attraction in DFT's layers is left out, unless single atoms gather into islands. A gas with a calculated vapour pressure counts as volatile above 1e-4 Pa, a sharp switch that can itself start or stop the growth. Only this cycle's own layers lend their curves, so another cycle on this face may crowd the same fragment differently. A molecule that may lie on top of the layer takes almost no room, so one that evaporates slowly can pile up past a layer. A metal complex's saddle is raised as its reactants are, and any other by the mean of its two sides. There are no hydrogen bonds between unlike species, so NH3 and H2O are hindered too much. In 5678 of our rev-vdW-DF2 calculations of a fragment or a saddle in a layer of another, made after this rule was chosen, the mean rise was 0.52 eV, and 0.80 eV by this rule, whose mean error was 0.50 eV (77% of the rises' mean size). 40% of those layers were of O, CO, Cl or F, and 75% on pure metals. A full layer can jam, since a step's products need their whole size in it, which can give a false lack of growth. Growth can be very sensitive to those sizes: making one residue 7% smaller cut one cycle's a hundredfold, and giving fragments that differ only in H their own sizes, in place of one, moved some onsets by over 200 K, in several functionals alike. The model also assumes that H crowds only H, that bare metal atoms crowd only each other, that a co-reactant's own O, N, halogen, Si, B, Al or Zn species crowd only each other (but for O beside a halide or oxide precursor), and that all the rest crowd each other. In DFT's layers those groups do crowd each other. The assumption stands in for a real layer's defects and for reactions on top of it, so the groups' amounts can add up to more than a real face holds. One further run has a single group. Where a layer was calculated in two cells, and its lone fragment binds more strongly in the wider one than in the narrower, that gain is left out, as is any smaller repulsion."}, "checks_against_measurements": ["This model missed our pass mark against published processes (70% of each outcome right, and temperatures within 50 K, better than guessing their median and 75% in order). So did an earlier version, whose cases guided its changes. It ran at its own doses, on flat faces, and is fitted to no case, but wasn't built blind to any. Growth counted, self-limited or not, at any temperature that the paper tried, unless one foreign solid stayed favoured. The figures are rev-vdW-DF2's. Its new cases are too few for a pass. Of 6 processes that grew the metal, it grew it in 3, but all of those are just old cases with one more dose. In 6 that grew an oxide or a nitride, it grew no metal, but nothing else either. For 7 precursors, its temperatures of decomposition were a mean 219 K from the published ones (42% of the absolute temperature; +162 K with its sign), or 120 K (23%; +40 K) if their carbon can become graphite, against 85 K for guessing their median. Many of the published ones are only upper bounds, and one is disputed. On the old cases, which are no test of the changes, it grew the metal in 19 of the 24 that did (RPBE in 4, and rev-vdW-DF2 in 2 if every adsorbate crowds every other), and wrongly in 3 of the 11 that didn't. It was off by 78 K (16%; +58 K) in 18 lowest reported temperatures of growth, against 47 K for guessing, and by 267 K (50%; +255 K) in 8 of decomposition, or 126 K (24%; +37 K) with graphite, against 86 K. Temperatures outside 50 to 650 °C count as those ends, and without graphite 9 of the 15 precursors didn't decompose below 650 °C. Most of the processes that grew the metal burn the ligands of Ru, Rh or Ir, and none confirms the model's growth from a chloride, or of a silicide or an aluminide.", "Against the tabulated enthalpies of 26 whole reactions of 12 precursors (halides, carbonyls and RuO₄), for each molecule of precursor, the mean absolute error was 1.57 eV (47% of the mean size) in rev-vdW-DF2, 1.59 (47%) in r²SCAN+rVV10, 1.94 (57%) in optB88-vdW and 1.76 (52%) in RPBE. Every one was too far uphill in every method, so the methods' spread doesn't show this error. VASP repeated three of them in all but RPBE, and was a further 0.05 to 0.36 eV uphill (2% to 13% of the error). In rev-vdW-DF2, 93 differences between them of over 0.3 eV (5.1 on average) were 15% off, and 95% had the right sign. So rev-vdW-DF2 missed our pass mark (0.5 eV and 15%). For 3 that burn two precursors' ligands, the mean absolute error was 5.53 eV (8.9% of the mean size) in rev-vdW-DF2, 4.46 (7.1%) in r²SCAN+rVV10, 5.67 (9.1%) in optB88-vdW and 4.88 (7.8%) in RPBE. So rev-vdW-DF2 missed our pass mark (the same).", "Against 15 barriers of small molecules on Ru, Rh, Ir and NiAl, derived from measurements (three are those of functionals that match molecular beams, one of them RPBE), the mean absolute error was 0.41 eV (46% of the mean size) in rev-vdW-DF2, 0.50 (55%) in r²SCAN+rVV10, 0.35 (39%) in optB88-vdW and 0.16 (18%) in RPBE. On average rev-vdW-DF2 put the 7 from the gas 0.56 eV (77%) too low, the 5 splittings on the surface 0.29 eV (31%) too low and the 3 recombinations 0.28 eV (22%) too high. In rev-vdW-DF2, 29 differences between them of over 0.2 eV (0.87 on average) were 58% off, and 86% had the right sign. So rev-vdW-DF2 missed our pass mark (0.2 eV and 25%, with differences under 50% off and 85% right in sign). RPBE met it. Trends between faces are barely tested. No measured case had a halogen, a precursor or a large ligand, or was on Mo or a silicide.", "Against 9 binding energies of H, O and small molecules on Ru, Rh and Ir, derived from measurements, the mean absolute error was 0.33 eV (29% of the mean size) in rev-vdW-DF2, 0.49 (43%) in r²SCAN+rVV10, 0.33 (29%) in optB88-vdW and 0.29 (25%) in RPBE. In rev-vdW-DF2, all of them were too strong. RPBE's error is mostly that of NH₃ and two alkanes, which it binds too weakly or not at all. In rev-vdW-DF2, 7 differences between them of over 0.2 eV (0.61 on average) were 25% off, and 100% had the right sign. So rev-vdW-DF2 missed our pass mark (0.2 eV and 25%, with differences under 50% off and 85% right in sign). Trends between faces are barely tested. No measured case had a halogen, a precursor or a large ligand, or was on Mo or a compound."], "this_network": {"fragments": 77, "steps": {"with a saddle": 153, "with an estimated top": 5, "left out for want of a value": 1}, "layers": 17, "left_out": ["CH3CH* + O* → CH3C* + OH*"]}, "how_steps_are_given": "Each functional's list is the reaction energy and the barrier (electronic, in eV), and log10 of the rate constant per second at 200, 300 and 400 °C. All are for the bare face, and count from reactants that lie apart, so crowding changes them. A rate is the constant times each reactant's coverage, and a landing's is for one site at its dose's pressure. The bonds and the prefactor are rev-vdW-DF2's, and the prefactor goes with the electronic barrier at 300 °C. The lists of fastest steps rank only scissions, chosen transfers and desorption, and not additions or most other reverse steps, which may be faster.", "cycle": {"simulation": "rev-vdW-DF2's at 250 °C", "outcome": "self-limited growth", "its last cycle's balance for each Ir atom, to two figures, without traces but with side reactions, which an endless supply of gas can make huge": "Ir(CH2CHCH2)3(g) + 15 O2(g) + 5.7 NH3(g) → Ir(s) + 8.4 CO2(g) + 0.53 HCN(g) + 5 H2(g) + 1.9 N2(g) + 1.4 NO(g) + 11 H2O(g)", "route": "One closed route along that cycle's net flows, for one unit of Ir. Others run beside it, so its net reaction needn't be the balance. On balance this route takes up no NH3.", "net": {"reaction": "Ir(CH2CHCH2)3(g) + 51/4 O2(g) → Ir(s) + 9 CO2(g) + 15/2 H2O(g)", "electronic energy, and free energy at 200, 300 and 400 °C with each gas at 1 bar, in eV": {"rev-vdW-DF2": [-54.75, -56.0, -56.34, -56.68], "r²SCAN+rVV10": [-54.25, -55.5, -55.83, -56.17], "optB88-vdW": [-54.66, -55.91, -56.24, -56.58], "RPBE": [-53.78, -55.03, -55.37, -55.71]}, "agreement": "The functionals agree on the sign at 300 °C, where they differ by up to 0.97 eV, or 2% of its mean size.", "by_other_methods": {"about": "Enthalpy at 298 K, partly from measurement. The gases and the solid's free atoms are in each method, in Gaussians, with rev-vdW-DF2's vibrations. The atoms condense by their elements' measured enthalpies of sublimation (CRC Handbook, 2000), and a compound forms from its elements in rev-vdW-DF2. It has no spin–orbit coupling, whose lowering of a heavy atom would put deposition further downhill. No rate or simulation uses it. Against the tabulated enthalpies of 12 reductions of gaseous halides and oxides by H₂, the mean absolute error was 0.46 eV (20% of the mean size) in ωB97M-V, 0.55 (23%) in ωB97M(2) and 0.35 (15%) in CCSD(T). So ωB97M-V missed our pass mark (0.5 eV and 15%). On the 26 reactions by which the slabs' methods were checked, the mean absolute error was 0.72 eV (21% of the mean size) in ωB97M-V, 0.85 (25%) in ωB97M(2) and 0.32 (9.4%) in CCSD(T). On the 3 that burn ligands, the mean absolute error was 1.68 eV (2.7% of the mean size) in ωB97M-V, 1.68 (2.7%) in ωB97M(2) and 0.32 (2.1%) in CCSD(T) (on the 1 that gave a value). No scored case had Rh or Ir.", "enthalpy_at_25_°C_eV": {"CCSD(T)": -57.64, "ωB97M-V": -56.81, "ωB97M(2)": -56.29}}}, "doses": [{"dose": "Ir(CH2CHCH2)3", "sum": "Ir(CH2CHCH2)3(g) → Ir(s) + 9 CH* + 6 H*", "steps": [{"step": "Ir(CH2CHCH2)3(g) → Ir(CH2CHCH2)3*", "rev-vdW-DF2": [-1.47, 0.0, 3.7, 3.6, 3.6], "r²SCAN+rVV10": [-1.8, 0.0, 3.7, 3.6, 3.6], "optB88-vdW": [-1.54, 0.0, 3.7, 3.6, 3.6], "RPBE": [0.05, 0.05, -2.1, -1.9, -1.8]}, {"step": "Ir(CH2CHCH2)3* → Ir(CH2CHCH2)2* + CH2CHCH2*", "note": "Its top isn't a converged saddle, but is held where a learned potential's was.", "rev-vdW-DF2": [-3.04, 0.26, 10.5, 10.9, 11.2], "r²SCAN+rVV10": [-3.44, 0.1, 12.3, 12.3, 12.4], "optB88-vdW": [-2.91, 0.38, 9.3, 9.9, 10.3], "RPBE": [-2.09, 1.09, 1.7, 3.6, 5.0], "log10_prefactor": 13.2}, {"step": "Ir(CH2CHCH2)2* → Ir(CH2CHCH2)(CH2CCH2)* + H*", "rev-vdW-DF2": [-0.28, 0.5, 9.0, 9.8, 10.3], "r²SCAN+rVV10": [-0.35, 0.5, 9.0, 9.8, 10.3], "optB88-vdW": [-0.23, 0.6, 8.0, 8.9, 9.6], "RPBE": [-0.27, 0.43, 9.8, 10.4, 10.9], "bonds_at_the_saddle": "C–H 1.50 Å", "log10_prefactor": 14.2}, {"step": "Ir(CH2CHCH2)(CH2CCH2)* → Ir(CH2CHCH2)* + CH2CCH2*", "rev-vdW-DF2": [0.07, 0.35, 9.9, 10.6, 11.0], "r²SCAN+rVV10": [0.05, 0.36, 9.8, 10.4, 10.9], "optB88-vdW": [0.09, 0.35, 9.9, 10.6, 11.1], "RPBE": [-0.15, 0.22, 11.3, 11.7, 12.0], "bonds_at_the_saddle": "Ir–C 2.82 Å", "log10_prefactor": 13.6}, {"step": "Ir(CH2CHCH2)* → Ir(CH2CCH2)* + H*", "rev-vdW-DF2": [0.36, 0.97, 3.1, 4.7, 5.8], "r²SCAN+rVV10": [0.31, 0.95, 3.4, 4.9, 5.9], "optB88-vdW": [0.42, 1.07, 2.0, 3.7, 5.0], "RPBE": [0.82, 1.42, -1.7, 0.7, 2.4], "bonds_at_the_saddle": "C–H 1.49 Å", "log10_prefactor": 13.2}, {"step": "Ir(CH2CCH2)* → Ir* + CH2CCH2*", "rev-vdW-DF2": [0.14, 0.57, 6.7, 7.7, 8.5], "r²SCAN+rVV10": [0.12, 0.61, 6.2, 7.4, 8.2], "optB88-vdW": [0.17, 0.56, 6.7, 7.8, 8.5], "RPBE": [0.26, 0.69, 5.4, 6.7, 7.6], "bonds_at_the_saddle": "Ir–C 2.68 Å", "log10_prefactor": 12.7}, {"step": "CH2CHCH2* → CH2CCH2* + H*", "rev-vdW-DF2": [-0.05, 0.4, 9.6, 10.1, 10.5], "r²SCAN+rVV10": [-0.11, 0.35, 10.1, 10.6, 10.9], "optB88-vdW": [0.02, 0.51, 8.5, 9.2, 9.7], "RPBE": [0.02, 0.49, 8.7, 9.4, 9.8], "bonds_at_the_saddle": "C–H 1.49 Å", "log10_prefactor": 13.6}, {"step": "CH2CCH2* → CH2CCH* + H*", "times": "3", "rev-vdW-DF2": [-0.16, 0.41, 9.6, 10.2, 10.6], "r²SCAN+rVV10": [-0.2, 0.37, 10.0, 10.5, 10.8], "optB88-vdW": [-0.1, 0.5, 8.6, 9.3, 9.8], "RPBE": [-0.1, 0.47, 8.9, 9.6, 10.1], "bonds_at_the_saddle": "C–H 1.45 Å", "log10_prefactor": 13.7}, {"step": "CH2CCH* → CH2C* + CH*", "times": "3", "rev-vdW-DF2": [-0.63, 0.81, 4.8, 6.3, 7.3], "r²SCAN+rVV10": [-0.77, 0.75, 5.4, 6.8, 7.7], "optB88-vdW": [-0.58, 0.85, 4.3, 5.9, 7.0], "RPBE": [-0.63, 0.81, 4.8, 6.3, 7.3], "bonds_at_the_saddle": "C–C 2.22 Å", "log10_prefactor": 13.4}, {"step": "Ir* → Ir(s)", "reaction_energy_eV": {"rev-vdW-DF2": -1.83, "r²SCAN+rVV10": -1.93, "optB88-vdW": -1.73, "RPBE": -1.72}}, {"step": "CH2C* + H* → CH2CH*", "times": "3", "rev-vdW-DF2": [0.45, 0.62, 6.2, 7.3, 8.1], "r²SCAN+rVV10": [0.6, 0.64, 5.5, 6.8, 7.7], "optB88-vdW": [0.39, 0.65, 6.0, 7.1, 8.0], "RPBE": [0.42, 0.62, 6.3, 7.4, 8.2], "bonds_at_the_saddle": "C–H 1.39 Å", "log10_prefactor": 12.8}, {"step": "CH2CH* → C2H2* + H*", "times": "3", "rev-vdW-DF2": [-0.35, 0.32, 10.6, 11.1, 11.4], "r²SCAN+rVV10": [-0.48, 0.21, 11.8, 12.0, 12.2], "optB88-vdW": [-0.29, 0.42, 9.5, 10.2, 10.6], "RPBE": [-0.29, 0.38, 10.0, 10.5, 10.9], "bonds_at_the_saddle": "C–H 1.37 Å", "log10_prefactor": 13.8}, {"step": "C2H2* → 2 CH*", "times": "3", "rev-vdW-DF2": [-0.63, 0.63, 6.7, 7.7, 8.5], "r²SCAN+rVV10": [-0.71, 0.61, 6.9, 7.9, 8.7], "optB88-vdW": [-0.56, 0.67, 6.2, 7.4, 8.2], "RPBE": [-0.58, 0.66, 6.4, 7.5, 8.3], "bonds_at_the_saddle": "C–C 2.33 Å", "log10_prefactor": 13.3}]}, {"dose": "O2", "sum": "51/4 O2(g) + 9 CH* + 6 H* → 9 CO2(g) + 15/2 H2O(g)", "steps": [{"step": "O2(g) → O2*", "times": "51/4", "rev-vdW-DF2": [-1.59, 0.0, 5.2, 5.1, 5.1], "r²SCAN+rVV10": [-1.55, 0.0, 5.2, 5.1, 5.1], "optB88-vdW": [-1.61, 0.0, 5.2, 5.1, 5.1], "RPBE": [-0.87, 0.0, 5.2, 5.1, 5.1]}, {"step": "O2* → 2 O*", "times": "51/4", "rev-vdW-DF2": [-2.37, 0.13, 11.9, 12.1, 12.3], "r²SCAN+rVV10": [-2.57, 0.22, 10.9, 11.3, 11.6], "optB88-vdW": [-2.37, 0.1, 12.2, 12.4, 12.5], "RPBE": [-2.16, 0.13, 11.8, 12.1, 12.2], "bonds_at_the_saddle": "O–O 1.68 Å", "log10_prefactor": 13.2}, {"step": "CH* + O* → HCO*", "times": "9", "rev-vdW-DF2": [0.29, 1.7, -4.9, -1.7, 0.5], "r²SCAN+rVV10": [0.35, 1.84, -6.3, -2.9, -0.5], "optB88-vdW": [0.21, 1.69, -4.7, -1.6, 0.6], "RPBE": [0.12, 1.67, -4.5, -1.4, 0.8], "bonds_at_the_saddle": "C–O 1.88 Å", "log10_prefactor": 13.2}, {"step": "HCO* → CO* + H*", "times": "9", "rev-vdW-DF2": [-1.07, 0.51, 8.8, 9.6, 10.2], "r²SCAN+rVV10": [-1.16, 0.61, 7.7, 8.8, 9.5], "optB88-vdW": [-1.07, 0.5, 8.9, 9.7, 10.3], "RPBE": [-1.24, 0.36, 10.4, 10.9, 11.3], "bonds_at_the_saddle": "C–H 1.18 Å", "log10_prefactor": 14.1}, {"step": "CO* + O* → CO2*", "times": "9", "rev-vdW-DF2": [0.8, 1.28, -0.9, 1.5, 3.2], "r²SCAN+rVV10": [0.99, 1.42, -2.3, 0.4, 2.2], "optB88-vdW": [0.75, 1.3, -1.0, 1.4, 3.0], "RPBE": [0.36, 1.35, -1.5, 1.0, 2.7], "bonds_at_the_saddle": "O–C 1.76 Å", "log10_prefactor": 12.8}, {"step": "CO2* → CO2(g)", "times": "9", "rev-vdW-DF2": [0.17, 0.17, 12.3, 12.5, 12.6], "r²SCAN+rVV10": [0.26, 0.26, 11.4, 11.7, 11.9], "optB88-vdW": [0.22, 0.22, 11.8, 12.0, 12.2], "RPBE": [-0.1, 0.0, 13.0, 13.1, 13.1], "log10_prefactor": 14.0}, {"step": "H* + O* → OH*", "times": "15", "rev-vdW-DF2": [0.26, 1.18, 1.0, 3.1, 4.6], "r²SCAN+rVV10": [0.29, 1.33, -0.6, 1.8, 3.5], "optB88-vdW": [0.25, 1.21, 0.7, 2.9, 4.4], "RPBE": [0.2, 1.17, 1.1, 3.2, 4.7], "bonds_at_the_saddle": "O–H 1.43 Å", "log10_prefactor": 13.5}, {"step": "2 OH* → H2O* + O*", "times": "15/2", "rev-vdW-DF2": [-0.49, 0.0, 13.0, 13.1, 13.1], "r²SCAN+rVV10": [-0.47, 0.0, 13.0, 13.1, 13.1], "optB88-vdW": [-0.48, 0.0, 13.0, 13.1, 13.1], "RPBE": [-0.58, 0.0, 13.0, 13.1, 13.1], "bonds_at_the_saddle": "O–H 1.23 Å, H–O 1.20 Å", "log10_prefactor": 13.1}, {"step": "H2O* → H2O(g)", "times": "15/2", "rev-vdW-DF2": [0.53, 0.53, 10.0, 10.8, 11.3], "r²SCAN+rVV10": [0.7, 0.7, 8.2, 9.3, 10.1], "optB88-vdW": [0.52, 0.52, 10.1, 10.9, 11.4], "RPBE": [0.08, 0.08, 13.0, 13.1, 13.1], "log10_prefactor": 15.5}]}]}, "competing_reactions": {"fastest_steps_of_each_reactant_and_ligand": {"Ir(CH2CHCH2)3*": [{"step": "Ir(CH2CHCH2)3* → Ir(CH2CHCH2)2* + CH2CHCH2*", "values": "as above"}, {"step": "Ir(CH2CHCH2)3* → Ir(CH2CHCH2)2(CH2CCH2)* + H*", "rev-vdW-DF2": [-2.81, 0.48, 9.4, 10.1, 10.7], "r²SCAN+rVV10": [-3.15, 0.42, 10.0, 10.6, 11.1], "optB88-vdW": [-2.63, 0.5, 9.1, 9.9, 10.5], "RPBE": [-1.61, 0.49, 9.2, 10.0, 10.5], "bonds_at_the_saddle": "C–H 1.83 Å", "log10_prefactor": 14.3}, {"step": "Ir(CH2CHCH2)3* → Ir(CH2CHCH2)2(CH2CHCH)* + H*", "rev-vdW-DF2": [-2.65, 0.33, 9.6, 10.1, 10.5], "r²SCAN+rVV10": [-3.02, 0.24, 10.6, 10.9, 11.2], "optB88-vdW": [-2.44, 0.4, 8.8, 9.5, 10.0], "RPBE": [-1.4, 0.85, 4.1, 5.6, 6.6], "bonds_at_the_saddle": "C–H 1.40 Å", "log10_prefactor": 13.0}, {"step": "Ir(CH2CHCH2)3* → Ir(CH2CHCH2)3(g)", "rev-vdW-DF2": [1.47, 1.47, 2.5, 5.2, 7.1], "r²SCAN+rVV10": [1.8, 1.8, -1.0, 2.3, 4.6], "optB88-vdW": [1.54, 1.54, 1.8, 4.6, 6.6], "RPBE": [-0.05, 0.0, 13.0, 13.1, 13.1], "log10_prefactor": 18.1}], "O2*": [{"step": "O2* → 2 O*", "values": "as above"}, {"step": "O2* → O2(g)", "rev-vdW-DF2": [1.59, 1.59, 0.3, 3.2, 5.1], "r²SCAN+rVV10": [1.55, 1.55, 0.8, 3.6, 5.5], "optB88-vdW": [1.61, 1.61, 0.2, 3.0, 5.0], "RPBE": [0.87, 0.87, 8.0, 9.5, 10.5], "log10_prefactor": 17.2}], "NH3*": [{"step": "NH3* → NH3(g)", "rev-vdW-DF2": [1.3, 1.3, 2.8, 4.9, 6.5], "r²SCAN+rVV10": [1.48, 1.48, 0.9, 3.4, 5.2], "optB88-vdW": [1.28, 1.28, 3.1, 5.2, 6.7], "RPBE": [0.74, 0.74, 8.8, 9.9, 10.7], "log10_prefactor": 16.4}, {"step": "NH3* + O* → NH2* + OH*", "rev-vdW-DF2": [0.56, 1.03, 2.9, 4.5, 5.7], "r²SCAN+rVV10": [0.54, 1.13, 1.8, 3.6, 4.9], "optB88-vdW": [0.59, 1.02, 3.0, 4.6, 5.8], "RPBE": [0.64, 0.96, 3.6, 5.1, 6.2], "bonds_at_the_saddle": "N–H 1.41 Å, H–O 1.12 Å", "log10_prefactor": 13.6}, {"step": "NH3* + NH* → 2 NH2*", "rev-vdW-DF2": [0.52, 1.02, 2.5, 4.2, 5.4], "r²SCAN+rVV10": [0.5, 1.08, 2.0, 3.7, 5.0], "optB88-vdW": [0.53, 1.02, 2.5, 4.2, 5.4], "RPBE": [0.59, 1.04, 2.4, 4.1, 5.3], "bonds_at_the_saddle": "N–H 1.23 Å, H–N 1.35 Å", "log10_prefactor": 13.2}, {"step": "NH3* → NH2* + H*", "rev-vdW-DF2": [0.3, 1.32, 0.7, 2.7, 4.2], "r²SCAN+rVV10": [0.25, 1.41, -0.3, 2.0, 3.6], "optB88-vdW": [0.33, 1.33, 0.5, 2.6, 4.1], "RPBE": [0.44, 1.38, 0.0, 2.2, 3.8], "bonds_at_the_saddle": "N–H 1.66 Å", "log10_prefactor": 14.3}], "CH2CHCH2*": [{"step": "CH2CHCH2* → CH2CCH2* + H*", "values": "as above"}, {"step": "CH2CHCH2* → CH2CHCH* + H*", "rev-vdW-DF2": [-0.1, 0.47, 8.6, 9.2, 9.7], "r²SCAN+rVV10": [-0.18, 0.43, 9.0, 9.6, 10.0], "optB88-vdW": [-0.02, 0.59, 7.3, 8.2, 8.8], "RPBE": [-0.01, 0.57, 7.5, 8.3, 8.9], "bonds_at_the_saddle": "C–H 1.47 Å", "log10_prefactor": 13.3}, {"step": "CH2CHCH2* + O* → CH2CHCH* + OH*", "rev-vdW-DF2": [0.15, 1.38, -0.7, 1.7, 3.3], "r²SCAN+rVV10": [0.11, 1.49, -1.8, 0.7, 2.5], "optB88-vdW": [0.23, 1.42, -1.1, 1.3, 3.0], "RPBE": [0.19, 1.42, -1.0, 1.3, 3.0], "bonds_at_the_saddle": "C–H 1.43 Å, H–O 1.19 Å", "log10_prefactor": 13.8}]}, "the_precursor_alone": {"about": "One dose and purge of the precursor on the clean face at 400 °C, in rev-vdW-DF2's simulation.", "gases_given_off_less_taken_up_per_nm2": {"H2(g)": 6.5, "Ir(CH2CHCH2)3(g)": -1.4, "C2H2(g)": 1.1}, "left_on_each_nm2": {"CHCHC*": 2.8, "C*": 0.86, "CH*": 0.49, "C2*": 0.38, "CHC*": 0.086}, "one_of_its_routes": "Ir(CH2CHCH2)3(g) → Ir(s) + 3 CHCHC* + 9/2 H2(g)", "steps": [{"step": "Ir(CH2CHCH2)3(g) → Ir(CH2CHCH2)3*", "values": "as above"}, {"step": "Ir(CH2CHCH2)3* → Ir(CH2CHCH2)2* + CH2CHCH2*", "values": "as above"}, {"step": "Ir(CH2CHCH2)2* → Ir(CH2CHCH2)(CH2CHCH)* + H*", "rev-vdW-DF2": [-0.34, 0.4, 9.6, 10.1, 10.5], "r²SCAN+rVV10": [-0.47, 0.34, 10.3, 10.7, 11.0], "optB88-vdW": [-0.29, 0.51, 8.4, 9.2, 9.7], "RPBE": [-0.25, 0.5, 8.5, 9.2, 9.8], "bonds_at_the_saddle": "C–H 1.48 Å", "log10_prefactor": 13.7}, {"step": "Ir(CH2CHCH2)(CH2CHCH)* → Ir(CH2CHCH2)* + CH2CHCH*", "rev-vdW-DF2": [0.07, 0.47, 8.6, 9.5, 10.1], "r²SCAN+rVV10": [0.1, 0.56, 7.7, 8.7, 9.5], "optB88-vdW": [0.12, 0.48, 8.5, 9.4, 10.1], "RPBE": [-0.21, 0.3, 10.5, 11.1, 11.5], "bonds_at_the_saddle": "Ir–C 2.75 Å", "log10_prefactor": 13.7}, {"step": "Ir(CH2CHCH2)* → Ir(CH2CHCH)* + H*", "rev-vdW-DF2": [0.27, 0.88, 4.0, 5.5, 6.5], "r²SCAN+rVV10": [0.2, 0.84, 4.5, 5.8, 6.8], "optB88-vdW": [0.33, 0.98, 3.0, 4.6, 5.7], "RPBE": [0.59, 1.18, 0.8, 2.8, 4.2], "bonds_at_the_saddle": "C–H 1.45 Å", "log10_prefactor": 13.2}, {"step": "Ir(CH2CHCH)* → Ir* + CH2CHCH*", "rev-vdW-DF2": [0.17, 0.84, 3.4, 4.9, 6.0], "r²SCAN+rVV10": [0.16, 0.88, 3.0, 4.6, 5.7], "optB88-vdW": [0.22, 0.88, 3.0, 4.6, 5.7], "RPBE": [0.46, 1.17, 0.0, 2.1, 3.6], "bonds_at_the_saddle": "Ir–C 2.78 Å", "log10_prefactor": 12.3}, {"step": "CH2CHCH2* → CH2CCH2* + H*", "values": "as above"}, {"step": "CH2CCH2* → CH2CCH* + H*", "values": "as above"}, {"step": "CH2CHCH* → CH2CHC* + H*", "times": "2", "rev-vdW-DF2": [-0.2, 0.31, 10.7, 11.1, 11.4], "r²SCAN+rVV10": [-0.25, 0.27, 11.2, 11.5, 11.8], "optB88-vdW": [-0.16, 0.38, 10.0, 10.6, 11.0], "RPBE": [-0.17, 0.35, 10.4, 10.9, 11.2], "bonds_at_the_saddle": "C–H 1.50 Å", "log10_prefactor": 13.9}, {"step": "CH2CCH* → CH2C* + CH*", "values": "as above"}, {"step": "CH2CHC* → CHCHC* + H*", "times": "2", "rev-vdW-DF2": [0.11, 0.71, 6.8, 7.9, 8.7], "r²SCAN+rVV10": [0.0, 0.63, 7.6, 8.6, 9.3], "optB88-vdW": [0.18, 0.81, 5.6, 7.0, 7.9], "RPBE": [0.2, 0.8, 5.8, 7.1, 8.0], "bonds_at_the_saddle": "C–H 1.46 Å", "log10_prefactor": 14.1}, {"step": "CH2C* → CHC* + H*", "rev-vdW-DF2": [0.66, 1.44, -0.1, 2.3, 4.0], "r²SCAN+rVV10": [0.58, 1.46, -0.4, 2.0, 3.8], "optB88-vdW": [0.72, 1.5, -0.8, 1.7, 3.5], "RPBE": [0.75, 1.55, -1.3, 1.3, 3.1], "bonds_at_the_saddle": "C–H 1.60 Å", "log10_prefactor": 14.9}, {"step": "CHC* + CH* → CHCHC*", "rev-vdW-DF2": [0.0, 1.27, -0.5, 1.8, 3.4], "r²SCAN+rVV10": [0.08, 1.4, -1.9, 0.7, 2.5], "optB88-vdW": [-0.05, 1.25, -0.3, 2.0, 3.6], "RPBE": [-0.01, 1.27, -0.6, 1.8, 3.4], "bonds_at_the_saddle": "C–C 2.00 Å", "log10_prefactor": 13.0}, {"step": "2 H* → H2*", "times": "9/2", "rev-vdW-DF2": [0.96, 1.01, 4.0, 6.0, 7.3], "r²SCAN+rVV10": [1.18, 1.19, 2.2, 4.4, 6.0], "optB88-vdW": [0.88, 0.95, 4.7, 6.5, 7.8], "RPBE": [0.77, 0.93, 4.9, 6.7, 7.9], "bonds_at_the_saddle": "H–H 0.76 Å", "log10_prefactor": 14.9}, {"step": "H2* → H2(g)", "times": "9/2", "rev-vdW-DF2": [0.05, 0.05, 11.1, 11.0, 11.0], "r²SCAN+rVV10": [0.06, 0.06, 11.0, 10.9, 10.9], "optB88-vdW": [0.06, 0.06, 11.0, 10.9, 10.9], "RPBE": [-0.02, 0.0, 11.8, 11.6, 11.5], "log10_prefactor": 11.4}, {"step": "Ir* → Ir(s)", "values": "as above"}]}, "by_thermodynamics": {"about": "Each reactant's most favourable overall reaction by itself or with the film, whatever its rate, among the calculated solids and this network's gases, by rev-vdW-DF2's free energy at 300 °C.", "Ir(CH2CHCH2)3": {"reaction": "Ir(CH2CHCH2)3(g) → Ir(s) + 21/4 C(s) + 15/4 CH4(g)", "electronic energy, and free energy at 200, 300 and 400 °C with each gas at 1 bar, in eV": {"rev-vdW-DF2": [-5.59, -7.32, -7.64, -7.96], "r²SCAN+rVV10": [-5.74, -7.47, -7.79, -8.11], "optB88-vdW": [-5.63, -7.36, -7.69, -8.0], "RPBE": [-5.03, -6.76, -7.09, -7.4]}, "agreement": "The functionals agree on the sign at 300 °C, where they differ by up to 0.70 eV, or 9% of its mean size."}, "O2": {"reaction": "Ir(s) + O2(g) → IrO2(s)", "electronic energy, and free energy at 200, 300 and 400 °C with each gas at 1 bar, in eV": {"rev-vdW-DF2": [-2.81, -1.81, -1.61, -1.41], "r²SCAN+rVV10": [-2.98, -1.98, -1.78, -1.58], "optB88-vdW": [-3.06, -2.06, -1.87, -1.67], "RPBE": [-1.8, -0.8, -0.61, -0.41]}, "agreement": "The functionals agree on the sign at 300 °C, where they differ by up to 1.26 eV, or 86% of its mean size."}, "NH3": {"reaction": "NH3(g) → 3/2 H2(g) + 1/2 N2(g)", "electronic energy, and free energy at 200, 300 and 400 °C with each gas at 1 bar, in eV": {"rev-vdW-DF2": [0.84, -0.01, -0.12, -0.24], "r²SCAN+rVV10": [0.99, 0.14, 0.03, -0.09], "optB88-vdW": [0.77, -0.08, -0.19, -0.31], "RPBE": [0.8, -0.05, -0.16, -0.28]}, "agreement": "The functionals disagree on the sign at 300 °C, where they differ by up to 0.22 eV, or 176% of its mean size."}}, "decomposition_in_the_gas": {"method": "Single points in Gaussian bases in our DFT code, on PBE0-D3(BJ) structures, for the single steps that a search with the learned potential OrbMol-v2 found likeliest. Saddles have transition-state theory's rates, and bonds that break without one a ceiling, from rejoining at every collision. The rates are for 10 Pa of the vapour in 100 Pa of N2, and are forward ones alone, so less is lost where the products rejoin. Surfaces, chains and routes of several steps aren't counted, and can be far faster. Against 5 measured rates of silanes' and aluminium alkyls' eliminations at high pressure, the rates were off by a mean factor of 18.1 in ωB97M-V, 19.8 in PBE0-D3(BJ) and 86.0 in r²SCAN-D4. As free-energy barriers, in ωB97M-V, 8 differences between them of over 0.2 eV (0.68 on average) were 29% off, and 100% had the right sign. So ωB97M-V missed our pass mark (tenfold, with differences under 50% off and 85% right in sign). No transition metal's rate was checked, nor the slowing at low pressure. These rates aren't in the simulation.", "Ir(CH2CHCH2)3": {"no_result": "It isn't given here."}, "O2": {"fastest_at_400_°C": "O2 → 2 O", "log10 of a ceiling on the calculated channels' forward rate per second at 200, 300 and 400 °C": {"ωB97M-V": [-48.3, -38.7, -32.0], "PBE0-D3(BJ)": [-49.1, -39.4, -32.5], "r²SCAN-D4": [-51.4, -41.2, -34.1], "ωB97M(2)": [-47.9, -38.4, -31.7], "CCSD(T)": [-45.8, -36.6, -30.2]}}, "NH3": {"fastest_at_400_°C": "NH3 → NH2 + H", "log10 of a ceiling on the calculated channels' forward rate per second at 200, 300 and 400 °C": {"ωB97M-V": [-38.2, -29.6, -23.6], "PBE0-D3(BJ)": [-36.8, -28.6, -22.7], "r²SCAN-D4": [-36.3, -28.1, -22.3], "ωB97M(2)": [-38.4, -29.8, -23.8], "CCSD(T)": [-37.9, -29.4, -23.5]}}}}, "simulated_growth": {"about": "Simulated every 25 °C. Growth is the metal's atoms a nm² in the last cycle, and counts from 0.15. It's unlimited, as in chemical vapour deposition, if it's over 30 or if a dose of the precursor by itself still deposits over a quarter as much after 200 to 1,900 s of it, on the shared steps, which lack any traps or routes that this cycle's add. That deposit may then still be changing, by tenfold or more. What one reactant deposits otherwise is named at about that share, and etching is a net loss of the metal. Such rates assume an endless supply of gas. Self-limited growth needn't be saturated, since the cycle may clear the residues that stop a reactant by itself. A window is where growth is self-limited, the metal's share of the deposit is within 9 at.% of the film's, the precursor doesn't go on depositing with its residues, and no foreign solid is named. One is named only if it's favoured at the end of every dose (in unlimited growth, of the precursor's), among the elements and the incomplete set of compounds, nearly all binary, that were calculated. The face also has to hold over one atom a nm² of each of its foreign elements, even if only in whole ligands, so a solid may be favoured within a window too. Of several, the one that gains most for each of its atoms is named, though another may be more stable. Where the cycles swing, and no solid passes that test in all of them, one that passes it in over half of them is named. Wherever growth passed those tests as self-limited, up to five cycles were also run with the precursor's dose 100 times as long, and likewise with that of any co-reactant with Al or Zn. The precursor's part of a deposit is its metal, and that co-reactant's is all the rest. Unless that part was then under 4.5 atoms a nm², or under 7.5 times the usual growth, whole runs followed with the dose 10 and 100 times as long, and one that swings gives its mean. A rise from one length to the next is steep if each usual dose's length adds over 0.15 atoms a nm², and over a quarter of the usual growth. Growth doesn't count as self-limited where that part passes 45 atoms a nm² (80 for the precursor on a metal, with a co-reactant of Si or B, or with one of Al or Zn where the precursor alone deposits under 0.15) with or after a steep rise, even if it then levels off. Where the hundredfold dose gave under 45, but over 13.5 and over 22.5 times the usual growth, a dose 1,000 times as long was run too, which counts only if its own rise is steep. All those runs start from the clean face, which a longer dose can poison sooner, so a rise can be missed. The amounts are given up to 400 °C, and not for the further runs. All four functionals put every checked deposition from a halide, a carbonyl or RuO4 too far uphill, by about half of its enthalpy's mean size, so a lack of growth, or etching, may be false even where they agree.", "doubt": "As the precursor lands, a ligand already lets go of much of its hold on the metal, so its binding includes that, and its first barriers aren't those of the whole molecule. Whether a search finds such a form is partly chance, and can make similar precursors' binding differ by over 2 eV. The precursor's carbon has no sink in the model's main runs, so any that stays shuts the face, and limits the growth by assumption. A lack of deposition by the precursor alone, or a window's upper end, is therefore no sign that it's stable. In the other limit, if its carbon can also become graphite with no barrier, which may be too easy, the precursor alone first goes on depositing at 200 °C in rev-vdW-DF2. Only bare C atoms and chains become graphite, so any other fragments can jam the face, and delay that by over 100 K. IrO2 or IrO3 leaves as fast as its vapour pressure in the model allows at 325 to 650 °C in rev-vdW-DF2; 500 to 650 °C in r²SCAN+rVV10; 325 to 650 °C in optB88-vdW. That rate is an upper bound, and the pressure can be several powers of ten off, so any etching, onset or end of growth there is unsure. At 175 to 200 °C in optB88-vdW the cycles don't settle, but swing, and their mean is given. Such swings need the model's uniform layer, and may not be real. Up to 400 °C the film is etched as IrO3 in only some functionals (375 to 400 °C in rev-vdW-DF2; 400 °C in optB88-vdW; 50 to 400 °C in RPBE), so that may be their error. At 50 °C that gas's vapour pressure is about 1e-21 Pa in rev-vdW-DF2, 1e-30 Pa in r²SCAN+rVV10, 1e-22 Pa in optB88-vdW and 1e2 Pa in RPBE. Whether rev-vdW-DF2 has a window rests on which adsorbates are assumed to crowd each other.", "rev-vdW-DF2": {"°C": [100, 150, 200, 250, 300, 350, 400], "Ir in a cycle": [0.78, 1.2, 1.6, 1.3, 1.3, 0.83, -5.4], "Ir from the precursor alone, with no sink for its carbon": [0, 0, 0.0084, 0.017, 0.035, 0.084, 0.23], "Ir from the precursor alone, if its residues can form solids, and its carbon graphite, with no barrier": [0, 0, 2.0, 4.4, 37, 570, 6700], "atoms a nm² in a cycle with longer doses of Ir(CH2CHCH2)3": {"350 °C": {"times as long": [1, 10, 100], "Ir": [0.83, 1.5, 8.2]}}, "still_changing_in_the_last_cycle": "75 to 125 °C", "C left in broken ligands by its first dose": [9.0, 12, 12, 12, 12, 11, 10], "at_50_°C_where_the_cycles_give_no_growth": {"left_on_each_nm2": {"O*": 4.4, "N*": 3.4, "CH2CCH*": 2.5, "NH*": 1.5}, "most_limiting_step": "None was confirmed. Making CH* + OH* → CHOH* ten times faster both ways raises the growth a few cycles later from 0.022 to 0.53, the most of 44 tried that pile up no residue, but that gain fades. Over the last 20 of 200 more cycles the mean growth is 0.022 with that haste, and 0.021 without. No other step was followed so long."}}, "r²SCAN+rVV10": {"outcomes": {"50 to 100 °C": "no growth of Ir, with solid C favoured", "125 to 175 °C": "self-limited growth, with solid C favoured", "200 to 300 °C": "self-limited growth", "325 to 600 °C": "unlimited growth, with solid C favoured", "625 to 650 °C": "etching"}, "°C": [100, 150, 200, 250, 300, 350, 400], "Ir in a cycle": [0.025, 1.0, 1.4, 1.5, 1.8, 2.0, 2.3], "Ir from the precursor alone, with no sink for its carbon": [0.028, 0, 0, 0.026, 0.2, 0.69, 1.1], "Ir from the precursor alone, if its residues can form solids, and its carbon graphite, with no barrier": [0.028, 0, 0, 1.7, 4.9, 49, 570], "atoms a nm² in a cycle with longer doses of Ir(CH2CHCH2)3": {"300 °C": {"times as long": [1, 10, 100], "Ir": [1.8, 3.5, 20]}}, "still_changing_in_the_last_cycle": "125 °C", "earlier_cycles_that_did_grow_where_the_last_doesn't,_if_ten_or_more": {"100 °C": 12}, "C left in broken ligands by its first dose": [8.7, 12, 13, 12, 12, 12, 12], "at_100_°C_where_the_cycles_give_no_growth": {"left_on_each_nm2": {"N*": 6.5, "CH3C*": 5.3, "NH*": 1.2, "CH*": 1.2}, "most_limiting_step": "CH* + OH* → CHOH*, in the dose and purge of NH3. Its barrier on the bare face is 1.02 eV. Made ten times faster both ways, it raises the growth a few cycles later from 0.025 to 0.24, the most of 45 tried that pile up no residue. Over the last 20 of 200 more cycles the mean growth is 0.69 with that haste, and 0.021 without."}}, "optB88-vdW": {"outcomes": {"50 °C": "no growth of Ir, with solid C favoured", "75 °C": "self-limited growth, with solid IrO2 favoured", "100 °C": "no growth of Ir, with solid IrO2 favoured", "125 °C": "self-limited growth, with solid IrO2 favoured", "150 °C": "self-limited growth, with solid C favoured", "175 to 350 °C": "self-limited growth", "375 °C": "unlimited growth, with solid C favoured", "400 to 650 °C": "etching"}, "°C": [100, 150, 200, 250, 300, 350, 400], "Ir in a cycle": [0.13, 0.9, 1.5, 1.3, 1.3, 1.2, -0.38], "Ir from the precursor alone, with no sink for its carbon": [0, 0, 0, 0.0094, 0.035, 0.14, 0.59], "Ir from the precursor alone, if its residues can form solids, and its carbon graphite, with no barrier": [0, 0.0062, 0.85, 4.1, 30, 450, 5000], "atoms a nm² in a cycle with longer doses of Ir(CH2CHCH2)3": {"350 °C": {"times as long": [1, 10, 100], "Ir": [1.2, 2.3, 13]}}, "still_changing_in_the_last_cycle": "75 to 100 °C", "earlier_cycles_that_did_grow_where_the_last_doesn't,_if_ten_or_more": {"50 °C": 24, "100 °C": 59}, "where_the_layer_swings_from_cycle_to_cycle_so_that_the_last_ones'_mean_is_given": "175 to 200 °C", "C left in broken ligands by its first dose": [8.8, 12, 12, 12, 12, 11, 9.3], "at_50_°C_where_the_cycles_give_no_growth": {"left_on_each_nm2": {"O*": 5.2, "NH*": 3.9, "CH3CO*": 3.2, "CH2CCH*": 1.6}, "most_limiting_step": "None was confirmed. Making CH2CHCH2* → CH2CHCH* + H* ten times faster both ways raises the growth a few cycles later from 0.022 to 0.16, the most of 42 tried that pile up no residue, but that gain fades. Over the last 20 of 200 more cycles the mean growth is 0.02 with that haste, and 0.018 without. No other step was followed so long."}}, "RPBE": {"outcomes": {"50 to 650 °C": "etching"}, "°C": [100, 150, 200, 250, 300, 350, 400], "Ir in a cycle": [-39, -190, -320, -1100, -4100, -12000, -41000], "Ir from the precursor alone, with no sink for its carbon": [0, 0, 0, 0, 0, 0, 0], "Ir from the precursor alone, if its residues can form solids, and its carbon graphite, with no barrier": [0, 0, 0, 0, 0, 0, 0], "still_changing_in_the_last_cycle": "150 to 200 °C", "C left in broken ligands by its first dose": [0, 0, 0, 0, 0, 0.0058, 0.012]}, "rev-vdW-DF2, if every adsorbate crowds every other": {"50 to 75 °C": "no growth of Ir, with solid C favoured", "100 to 125 °C": "no growth of Ir, with solid IrO2 favoured", "150 to 225 °C": "no growth of Ir, with solid C favoured", "250 to 325 °C": "unlimited growth, with solid C favoured", "350 °C": "no growth of Ir", "375 to 650 °C": "etching"}}, "one_simulated_cycle": {"about": "Cycle 4 of rev-vdW-DF2's simulation at 250 °C, on each nm². Only the largest amounts are given.", "doses": [{"dose": "Ir(CH2CHCH2)3", "gases_given_off_less_taken_up": {"H2(g)": 5.4, "Ir(CH2CHCH2)3(g)": -1.3, "HCN(g)": 0.32, "N2(g)": 0.0076, "CH2CCH2(g)": 0.0067}, "left_after_its_purge": {"N*": 5.9, "CHCHC*": 3.5, "CH*": 1.1}}, {"dose": "O2", "gases_given_off_less_taken_up": {"O2(g)": -19, "CO2(g)": 11, "H2O(g)": 3.5, "N2(g)": 1.9, "NO(g)": 1.4, "H2(g)": 0.55}, "left_after_its_purge": {"O*": 11, "CN*": 0.67}}, {"dose": "NH3", "gases_given_off_less_taken_up": {"H2O(g)": 10, "NH3(g)": -7.3, "H2(g)": 0.5, "N2(g)": 0.47, "NO(g)": 0.43, "HCN(g)": 0.36, "O2(g)": 0.025}, "left_after_its_purge": {"N*": 5.9, "CN*": 0.31}}]}, "simulated_window_up_to_400_°C": {"rev-vdW-DF2": "150 to 350 °C", "r²SCAN+rVV10": "200 to 300 °C", "optB88-vdW": "175 to 350 °C", "RPBE": "none", "agreement": "The functionals disagree on whether there is one.", "rev-vdW-DF2, if every adsorbate crowds every other": "none", "rev-vdW-DF2, if the steps whose tops weren't found have no barrier": "150 to 350 °C", "what the precursor's own deposition leaves of each window if its carbon can also become graphite with no barrier": {"rev-vdW-DF2": "150 to 175 °C", "r²SCAN+rVV10": "200 to 225 °C", "optB88-vdW": "175 °C"}, "caveat": "Within rev-vdW-DF2's window, a long dose of the precursor by itself favours solid C. It might go on decomposing on that solid, which the model can't show, so a real window may end far lower.", "solids_within_a_cycle": "At 250 °C rev-vdW-DF2 favours solid C after Ir(CH2CHCH2)3, by 1.05 eV an atom; and IrO2 after O2, by 0.46 eV an atom. The model keeps such atoms on top, for another dose to remove, so a real film may be less pure, or that solid.", "self-limited growth, without the window's other conditions": {"rev-vdW-DF2": "75 to 350 °C", "r²SCAN+rVV10": "125 to 300 °C", "optB88-vdW": "75 and 125 to 350 °C", "RPBE": "none"}}}